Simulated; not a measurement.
{"formula": "Mg5Te4S", "space_group": "P3m1", "property": "band gap", "method": {"name": "HSE06, without phonons or spin–orbit coupling, but for the values that name the coupling", "program": "dft", "known_error": "In our tests on 150 semiconductors to which it gave 1 to 4 eV, HSE06 missed the measured gap by 0.3 eV on average, and was up to about 1 eV too narrow in ionic ones."}, "notes": ["The change that spin–orbit coupling makes to the gap is from HSE06 made self-consistent with it.", "In our tests on 16 gaps under 4 eV, HSE06 with the coupling was 0.2 eV narrower than measured on average, and it can be 1 eV narrower in an ionic crystal."], "values": {"band_gap_eV": 2.46, "gap_type": "direct", "valence_top_at": "Γ", "conduction_bottom_at": "Γ", "least_direct_gap_eV": 2.46, "band_gap_with_spin_orbit_eV": 2.17, "least_direct_gap_with_spin_orbit_eV": 2.17}, "structure": {"cell": {"a": 4.452, "c": 36.175}, "sites": [["Mg", "1a", 0, 0, 0], ["Mg", "1a", 0, 0, 0.1863], ["Mg", "1a", 0, 0, 0.3727], ["Mg", "1a", 0, 0, 0.5818], ["Mg", "1a", 0, 0, 0.791], ["Mg", "1b", "1/3", "2/3", 0.0814], ["Mg", "1b", "1/3", "2/3", 0.2677], ["Mg", "1b", "1/3", "2/3", 0.4772], ["Mg", "1b", "1/3", "2/3", 0.6864], ["Mg", "1b", "1/3", "2/3", 0.8956], ["Te", "1a", 0, 0, 0.1091], ["Te", "1a", 0, 0, 0.2955], ["Te", "1a", 0, 0, 0.5046], ["Te", "1a", 0, 0, 0.7137], ["Te", "1a", 0, 0, 0.9228], ["Te", "1b", "1/3", "2/3", 0.4], ["Te", "1b", "1/3", "2/3", 0.6092], ["Te", "1b", "1/3", "2/3", 0.8183], ["S", "1b", "1/3", "2/3", 0.0144], ["S", "1b", "1/3", "2/3", 0.2007]], "relaxed_in": "r²SCAN+rVV10", "starting_structure": "a calculated one from the Alexandria database"}, "ground_state": {"method": "r²SCAN+rVV10", "program": "dft", "energy_above_hull_meV_per_atom": 50, "band_gap_eV": 2.16, "band_gap_with_spin_orbit_eV": 1.9, "magnetic_order": "none"}, "run_times": {"this_property": ["HSE06 single point with band energies (20 atoms, 25 k-points, bands at 1 k-point): 68 s on 16 vCPUs (AMD EPYC).", "HSE06 single point (20 atoms, 16 k-points): 32 s on 16 vCPUs (AMD EPYC).", "HSE06+SOC single point (20 atoms, 16 k-points): 2.4 min on 32 vCPUs (AMD EPYC).", "Together these used 1.7 vCPU-hours."]}}